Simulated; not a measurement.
{"formula": "TlGe3TaO9", "space_group": "P-6c2", "property": "effective masses", "method": {"name": "r²SCAN without spin–orbit coupling or phonons, as the bare bands' conductivity masses, averaged over each edge's carriers at 300 K", "program": "The DFT code and BoltzTraP2 26.3.1", "known_error": "We have no test on bands as narrow as its holes', whose masses depend strongly on the functional, and whose real carriers often hop as small polarons, while in our tests the electrons' masses of 12 semiconductors were 8% off HSE06's."}, "notes": ["A carrier's mass is the harmonic mean over directions.", "The distance to the next band is the least at one k-point, among the states within 0.1 eV of the edge.", "Spin–orbit coupling on its heavy atoms can change the masses markedly.", "Coordinates of k are in the reciprocal axes of the conventional cell.", "The remaining notes are on the crystal's structure and ground state.", "In a wide-gap oxide of Ti, V, Nb, Ta, Mo or W, the gap in r²SCAN is typically 0 to 15% below the measured edge of absorption, by our tests."], "caution": "Some of these results are doubtful; see the notes after them.", "values": {"electron_mass_mₑ": 1.2, "electron_masses_by_direction_mₑ": {"in the ab plane": 2.6, "along c": 0.6}, "electron_density_of_states_mass_mₑ": 2.6, "effective_density_of_conduction_states_at_300_K_per_cm3": 1e+20, "conduction_bottom_at": "Γ", "distance_to_the_next_conduction_band_eV": 0.04, "hole_mass_mₑ": 4.7, "hole_masses_by_direction_mₑ": {"in the ab plane": 4.5, "along c": 5.2}, "hole_density_of_states_mass_mₑ": 7.2, "effective_density_of_valence_states_at_300_K_per_cm3": 4.9e+20, "valence_top_at": "K", "distance_to_the_next_valence_band_eV": 0.0}, "structure": {"cell": {"a": 7.047, "c": 10.196}, "sites": [["Tl", "2a", 0, 0, 0], ["Ge", "6k", 0.4511, 0.0445, 0.25], ["Ta", "2c", "1/3", "2/3", 0], ["O", "6k", 0.4032, 0.2666, 0.25], ["O", "12l", 0.1063, 0.4333, 0.1102]], "relaxed_in": "r²SCAN", "starting_structure": "a measured one from the Crystallography Open Database"}, "ground_state": {"method": "r²SCAN", "program": "dft", "energy_above_hull_meV_per_atom": 15, "magnetic_order": "none"}, "notes_on_the_results": {"notes": ["With spin–orbit coupling the conduction bottom is at a point near k = (0.48, 0.04, 0), so the electrons' masses may differ from these."]}, "run_times": {"this_property": ["r²SCAN single point with band energies, 5 runs (28 atoms, 48 k-points): from 14 s (bands at 21 k-points) to 85 s (bands at 235 k-points) on 16 vCPUs (AMD EPYC), summing to 4.7 min.", "BoltzTraP2, band interpolation and Boltzmann transport (28 atoms, 10 bands, 328 irreducible k-points): 4 s on 4 vCPUs (AMD EPYC).", "Together these used 75 vCPU-minutes."]}}